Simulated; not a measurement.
{"formula": "Y2RuAlC", "space_group": "P4/mmm", "property": "orbital make-up of the electronic states", "method": {"name": "r²SCAN, with Löwdin's projections of the states", "program": "our DFT code", "known_error": "In our tests on 61 crystals, our DFT code and VASP agreed within 0.05 eV on a centre and 1 point on a share nine times in ten, but another choice of orbitals often changes a share by 10 to 60% of itself, and typically moves a centre by 0.1 eV, or by 0.3 for an early metal's d and 0.7 for a metal's p."}, "notes": ["Our DFT code projects the states on free atoms' orbitals, made orthogonal by Löwdin's method, and our own script averages over energy, so counts and shares are approximate.", "A shell's centre is the mean energy of the middle 80% of its filled states, over all its element's atoms, and its marks are the means around their 10% and 90% points. Its count includes its share of the bonds, so a formally empty shell has one too.", "Energies are from the Fermi level, and states are counted down to −12 eV, or −17 for Y 4d, Al 3p and C 2p. A shell may have gaps between its marks, so its centre is a mean and needn't be a level. Weight in a distant band can pull a mark far out, and the centre too.", "Densities of states are of both spins, and are converged to about 5%, except beside narrow peaks and in dips. Those at the Fermi level are averaged over about 0.1 eV, so beside a steep edge they take in its tail.", "The rest of the states lies in shells that aren't named, such as most elements' outer s, or in no orbital, as between the atoms. Most metals' empty p shells aren't projected on, so their neighbours' counts and shares take in part of that weight.", "The d shell of Y is wide enough to take in part of the neighbours' states, so its weight in the filled states and at the Fermi level can be too high."], "values": {"filled_shells": {"Y 4d": {"electrons_per_atom": 2.1, "centre_eV": -2.56, "lower_mark_eV": -6.6, "upper_mark_eV": -0.6}, "Ru 4d": {"electrons_per_atom": 7.0, "centre_eV": -2.66, "lower_mark_eV": -5.3, "upper_mark_eV": -1.1}, "Al 3p": {"electrons_per_atom": 2.2, "centre_eV": -2.1, "lower_mark_eV": -3.8, "upper_mark_eV": -0.7}, "C 2p": {"electrons_per_atom": 3.2, "centre_eV": -3.74, "lower_mark_eV": -5.7, "upper_mark_eV": -1.4}}, "states_at_the_fermi_level_per_eV_per_atom": 0.45, "mean_states_per_eV_per_atom_in_ranges_from_the_fermi_level": {"−1.5 to 0 eV": 0.46, "−0.3 to 0 eV": 0.48, "0 to 0.3 eV": 0.4, "0 to 1.5 eV": 0.64}, "shares_at_the_fermi_level_percent": {"Y 4d": 36, "Ru 4d": 33, "Al 3p": 17, "C 2p": 8, "the rest": 7}, "states_at_the_fermi_level_per_eV_per_atom_of_its_element": {"Y 4d": 0.4, "Ru 4d": 0.73, "Al 3p": 0.38, "C 2p": 0.17}}, "structure": {"cell": {"a": 4.951, "c": 3.897}, "sites": [["Y", "2e", 0, 0.5, 0.5], ["Ru", "1a", 0, 0, 0], ["Al", "1c", 0.5, 0.5, 0], ["C", "1b", 0, 0, 0.5]], "relaxed_in": "r²SCAN", "starting_structure": "a calculated one from the Alexandria database"}, "ground_state": {"method": "r²SCAN", "program": "our DFT code", "energy_above_hull_meV_per_atom": 95, "magnetic_order": "none"}, "notes_on_the_results": {"notes": ["Within 1.5 eV of the Fermi level the density of states, per eV and atom and averaged over about 0.1 eV, is highest (1.24) at the upper end of that range. Within 1.5 eV of the Fermi level it is lowest (0.23) at −0.60 eV."]}, "run_times": {"this_property": ["Our DFT code, r²SCAN single point with density of states (5 atoms, 441 k-points, 2,873-point k-mesh for the density of states): 13 s on 4 vCPUs (AMD EPYC)."]}}